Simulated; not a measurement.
{"formula": "PrMn2O5", "space_group": "Pbam", "property": "relaxed structure and formation energy", "method": {"name": "r²SCAN+U (U = 1.7 eV on Mn)", "program": "our DFT code", "known_error": "On oxides and halides with a U in our tests, it missed measured formation enthalpies by 0.03 eV per atom and volumes by 1% on average. Its competing phases and elements may have used any of our builds. Put on one zero, their energies agreed within 0.13 meV per atom in nine of ten, but about one magnetic run in fifty ended in another state."}, "notes": ["A learned potential took the relaxation's first steps, and DFT finished it. No distortion of lower symmetry was looked for, except any that an order of spins or orbitals brings, so the crystal may be unstable against one.", "The hull is built from a list of measured and predicted phases of these elements, in the same method. Most of those were relaxed by a learned potential and then loosely by DFT, which in a few left the potential's cell as it was.", "The energies of the metals with a U, and of O₂, F₂ and Cl₂, each have a shift that is fitted to measured formation enthalpies.", "A label such as Mn1 counts that element's sites, in the structure's order.", "The formation energy is relative to double hcp Pr, Mn's fitted energy and O₂'s fitted energy.", "Our list of phases has no other structure of this formula, so none was compared.", "Pr is calculated as trivalent, with its 4f electrons held in the core, so their moment and levels are left out. Its PAW file is pslibrary's, regenerated with an added f projector that was set by agreement with VASP.", "Holding 4f in the core leaves false steps in formation energy from one lanthanide to the next. In our tests against measurement, and relative to La₂O₃, the sesquioxides in plain r²SCAN are bound too weakly by 0.4 eV for each Pr, 0.25 for Nd and 0.1 for Sm, and too strongly by up to 0.1 for Tb to Er and 0.2 for Tm. Gd's and Lu's, with 4f in the valence, are 0.15 and 0.2 too weak on that scale. The steps are smaller in alloys. The energy above the hull mostly cancels these steps. A frozen 4f shell overstates the lanthanides' contraction. In our r²SCAN tests against measured cells, insulators' volumes were typically 2% too large with Pr or Nd and 1 to 2% too small with Dy to Tm, against 0.5% too large with Y, La or Lu. Pr's filled 4f level can really lie above the anions' bands, and narrow the gap greatly. Pr₂O₃'s measured optical gap is 3.9 eV (quoted by Boust et al., arXiv:2110.00400), while in our test HSE06 gave 5.3 with Pr's 4f shell frozen.", "Its gap is called direct or indirect in the zone of the magnetic cell, which is twice as large as the crystal's primitive cell and folds its bands.", "In our tests on oxides, the gap in r²SCAN with a U missed measured ones by 0.5 eV on average, and was about as often too wide as too narrow.", "r²SCAN+U can choose the wrong magnetic order, or give one to a crystal that really has none."], "caution": "Some of these results are doubtful; see the notes after them.", "values": {"formation_energy_eV_per_atom": -2.604, "energy_above_hull_meV_per_atom": 0, "band_gap_eV": 1.84, "gap_is_direct": false, "least_direct_gap_eV": 1.88, "density_g_per_cm3": 5.81, "volume_Å3_per_atom": 11.82, "magnetic_order_without_4f_moments": "antiferromagnetic", "kind_of_order_is_decided_in_this_method": true, "net_moment_without_4f_moments_μB_per_formula_unit": 0.0, "dimensions_of_bonding": 3, "is_polar": false, "nearest_neighbours_Å": {"Mn–O": 1.88, "Pr–O": 2.41}, "neighbours": {"Pr": "8 O at 2.41 to 2.54 Å", "Mn1": "6 O (2 at 1.88, 2 at 1.93 and 2 at 1.94 Å) [MnO₆ octahedron, angles 80 to 97°]", "Mn2": "5 O (2 at 1.91, 2 at 1.93 and 1 at 2.11 Å) [MnO₅ square pyramid]", "O1 and O2": "2 Mn at 1.93 to 1.94 Å (98 to 100° apart) and 2 Pr at 2.41 to 2.47 Å", "O3": "3 Mn (2 at 1.88 and 1 at 2.11 Å, the nearest two 95° apart)", "O4": "2 Mn at 1.91 and 1.93 Å (126° apart) and 2 Pr at 2.47 and 2.54 Å"}, "shortest_distances_of_other_pairs_Å": {"Mn–Mn": 2.77, "Pr–Mn": 3.37, "Pr–Pr": 3.7}, "lowest_mixture_of_other_formulas": [{"formula": "Pr8Mn7O24", "space_group": "P-1", "share_of_atoms": 0.562, "formation_energy_eV_per_atom": -2.931, "structure_is_by_analogy": true}, {"formula": "MnO2", "space_group": "P4_2/mnm", "share_of_atoms": 0.245, "formation_energy_eV_per_atom": -1.836, "structure_is_from": "the Materials Project"}, {"formula": "PrMn7O12", "space_group": "Im-3", "share_of_atoms": 0.192, "formation_energy_eV_per_atom": -2.256, "structure_is_from": "the Materials Project"}], "energy_above_that_mixture_meV_per_atom": -71}, "measured": ["Measured at an unlisted temperature: a = 7.538 Å, b = 8.632 Å and c = 5.702 Å (Popov et al., Materials Research Bulletin 35, 1661, 2000; COD 1526276). The relaxed volume is 1.9% larger. In the measured cell, the relaxed fractional coordinates put every atom within 0.09 Å of its measured place.", "Measured: density 5.9 g/cm³ (X-ray).", "Measured: volume 11.64 Å³/atom (diffraction)."], "structure": {"cell": {"a": 7.588, "b": 8.686, "c": 5.739}, "sites": [["Pr", "4g", 0.1427, 0.3273, 0], ["Mn", "4e", 0, 0, 0.2584], ["Mn", "4h", 0.0889, 0.6489, 0.5], ["O", "4f", 0, 0.5, 0.2796], ["O", "4g", 0.1549, 0.0505, 0], ["O", "4h", 0.1513, 0.0617, 0.5], ["O", "8i", 0.0961, 0.7944, 0.251]], "relaxed_in": "r²SCAN+U (U = 1.7 eV on Mn)", "before_relaxation": {"source": "a measured one from the Crystallography Open Database", "space_group": "Pbam", "cell": {"a": 7.538, "b": 8.632, "c": 5.702}, "sites": [["Pr", "4g", 0.1435, 0.3273, 0], ["Mn", "4e", 0, 0, 0.263], ["Mn", "4h", 0.0905, 0.6473, 0.5], ["O", "4f", 0, 0.5, 0.294], ["O", "4g", 0.159, 0.049, 0], ["O", "4h", 0.148, 0.0661, 0.5], ["O", "8i", 0.0977, 0.7957, 0.2519]]}}, "notes_on_the_results": {"notes": ["Through its 8 O, Pr shares edges with 3 Pr and 6 Mn, and corners with 2 Pr and 4 Mn. Through its 6 O, Mn1 shares edges with 4 Pr and 2 Mn, and corners with 4 Mn (Mn–O–Mn 126 to 132°). Through its 5 O, Mn2 shares edges with 2 Pr and 1 Mn, and corners with 4 Pr and 4 Mn (Mn–O–Mn 126 to 132°).", "The relaxed crystal is itself among the listed phases, one from the Materials Project, and the Materials Project or the COD lists a sample in its space group.", "Occupations of the d shells' natural orbitals, out of 1 for each spin, with U = 1.7 eV on Mn: Mn1, majority 0.99 × 3, 0.52, 0.49 and minority 0.33, 0.30, 0.13, 0.12, 0.11; Mn2, majority 1.00, 0.99 × 2, 0.96, 0.47 and minority 0.26, 0.12, 0.09, 0.08 × 2.", "The electrons with a U may settle in several states, and this is the lowest that a search found in this cell."]}, "run_times": {"relaxation_and_ground_state": ["The learned potential PET-OMat, first guess at the structure, which DFT may not use (32 atoms): 14 s on 4 vCPUs (AMD EPYC).", "Our DFT code, r²SCAN+U single point, 10 runs (32 atoms, spin-polarised): from 22 s (24 k-points, light settings) to 2.2 min (120 k-points) on 4 vCPUs, summing to 7.9 min.", "Our DFT code, r²SCAN+U single point, 44 runs (spin-polarised): from 12 s (32 atoms, 24 k-points, light settings) to 1.7 min (64 atoms, 60 k-points) on 16 vCPUs, summing to 18 min.", "Our DFT code, r²SCAN+U search for the lowest filling of the orbitals, 2 runs (spin-polarised, light settings): 79 s (64 atoms, 6 k-points) and 86 s (32 atoms, 8 k-points) on 4 vCPUs.", "Our DFT code, r²SCAN+U relaxation (32 atoms, 24 k-points, spin-polarised, 6 steps): 1.8 min on 4 vCPUs (AMD EPYC 7R13).", "Our DFT code, r²SCAN+U relaxation, 2 runs (spin-polarised, 5 steps): 43 s (32 atoms, 24 k-points) and 1.7 min (64 atoms, 12 k-points) on 16 vCPUs (AMD EPYC).", "Our DFT code, r²SCAN+U single point with band energies, 2 runs (64 atoms, 60 k-points, spin-polarised): 2.1 min (bands at 23 k-points) and 2.4 min (bands at 34 k-points) on 16 vCPUs (AMD EPYC).", "Together these used 7.6 vCPU-hours."]}}